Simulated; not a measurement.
{"formula": "BaCa3F8", "space_group": "Pm-3m", "property": "refractive index and optical absorption", "method": {"name": "r²SCAN by independent particles, moved to HSE06's gap, without excitons, local fields, phonons or spin–orbit coupling", "program": "dft", "known_error": "In our tests on 54 crystals with direct gaps over 1.2 eV, it missed the refractive index measured below the gap by 3% on average, while Abbe numbers were about a quarter too high, and absorption near the edge was often only half the measured."}, "notes": ["The onsets rest on HSE06's gap, which is too narrow in such halides, and leave out excitons, which lower a real edge and so take back part of that error. In our tests on five, that gap lay from 1.5 eV under the measured edge of absorption to 0.3 above it.", "The remaining notes are on the crystal's structure and ground state.", "The gap of a halide in r²SCAN is typically 25 to 35% too narrow, by our tests."], "structure": {"cell": {"a": 5.643}, "sites": [["Ba", "1a", 0, 0, 0], ["Ca", "3c", 0, 0.5, 0.5], ["F", "8g", 0.2632, 0.2632, 0.2632]], "relaxed_in": "r²SCAN", "starting_structure": "a calculated one from the Alexandria database"}, "values": {"refractive_index_at_long_wavelengths": 1.48, "electronic_permittivity": 2.19, "refractive_index_at_589_nm": 1.49, "abbe_number": 99, "onset_of_direct_absorption_at_1_per_μm_eV": 9.07, "onset_above_band_gap_eV": 0.49, "onset_of_direct_absorption_at_10_per_μm_eV": 9.73, "direct_absorption_at_589_nm_per_μm": 0, "efficiency_of_an_ideal_solar_cell_0.5_μm_thick_by_direct_absorption_percent": 0.0}, "ground_state": {"method": "r²SCAN", "program": "dft", "energy_above_hull_meV_per_atom": 57, "magnetic_order": "none"}, "notes_on_the_results": {"notes": ["Every transition is moved up by 1.44 eV, which makes the least direct gap 8.96 eV, as in HSE06. The band gap in HSE06 is 8.58 eV, and without phonons nothing is absorbed between the two.", "The transition across r²SCAN's least direct gap, at Γ, is forbidden or nearly so: its Kane energy 2|p|²/m is under 0.01 eV. The first transition at that point whose mean Kane energy is 1 eV or more lies 0.12 eV higher.", "Up to 16 eV, the mean ε₂, smoothed by 0.1 eV, has peaks of 4.4 at 12.0 eV, 3.5 at 12.9 eV, 2.8 at 14.0 eV and 0.91 at 15.6 eV."]}, "run_times": {"this_property": ["HSE06 single point (12 atoms, 32 k-points): 7 s on 16 vCPUs (AMD EPYC).", "r²SCAN single point with independent-particle optics (12 atoms, 5×5×5 k-mesh, 115 bands, k·p interpolation between the k-points): 23 s on 4 vCPUs (AMD EPYC).", "r²SCAN single point with independent-particle optics (12 atoms, 5×5×5 k-mesh, 1 k-point for the optics, 51 empty bands): 7 s on 4 vCPUs (AMD EPYC).", "Together these used 3.9 vCPU-minutes."]}}